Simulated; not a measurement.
{"title": "Pd dissolved in IrSi", "series": ["Guests in IrSi, between the sites", "Guests in IrSi, on the Ir site", "Guests in IrSi, on the Si site", "Pd in silicides, between the sites", "Pd in silicides, on a metal's site", "Pd in silicides, on a non-metal's site"], "method": "Plane-wave PAW DFT in our DFT code, in a neutral periodic cell of the ideal crystal, of fixed size, at 0 K, with no zero-point energy or spin–orbit coupling. The learned potential PET-OMat-S 1.0 proposed starting structures, and gives none of the values. r²SCAN relaxed them with quicker settings: a 2×2×2 k-mesh, a smearing of 0.2 eV, coarser grids, larger cores for a host's late metals, and plane waves that fade out around 390 eV. r²SCAN's energies are single points at those structures, on a 6×6×5 mesh (interpolated from a coarser one) with that cutoff at 570 eV and a search for lower electronic and magnetic states, and are extrapolated from a smearing of 0.1 eV to none. PBEsol, RPBE and optB86b-vdW gave single points on the coarse mesh, with spin only where r²SCAN has moments and with those structures stretched to each one's own lattice, and take r²SCAN's correction for the mesh.", "definitions": "A solution energy is that of putting one guest atom in the crystal, and is positive where that costs energy. The guest comes from face-centred cubic Pd. A removed host atom goes to a reservoir at either of two limits. Each is where the host meets that pure element (face-centred cubic Ir; diamond-cubic Si) or, if that comes first, where the other element's vacancies cost nothing. Each method has its own limits, which are named as in r²SCAN. These are outer bounds, which ignore antisites, the host's other compounds and any that the guest would form. A relaxation volume is by how much the defect would swell the crystal at a fixed shape (which the bulk modulus also assumes), from the cell's pressure. The strain energy is roughly what that swelling would take off the solution energy, and hasn't been taken off. A route's highest saddle includes the making of any vacancy, and so is its activation energy in equilibrium, along its easiest direction. Routes and sites that aren't listed aren't compared, and may be lower.", "known_errors": "These solution energies haven't been checked against measurements. Interstitials' barriers in compounds haven't been checked against measurements. In compounds, activation energies were on average 51% off the measured ones, and 9 of 10 were too high. That misses our mark for the values. In tests, a final mesh 1.6 times as dense moved 9 solution energies by 0.03 eV on average (0.9% of their size, and 0.06 eV at most). Cells of twice the size moved 15 solution energies by 0.05 eV on average (1.4% of their size, and 0.19 eV at most). VASP in our DFT code's place moved 9 solution energies by 0.01 eV on average (0.3% of their size, and 0.03 eV at most).", "doubts": ["Some of these results are doubtful; see the notes after them."], "host": {"name": "IrSi", "structure": "MnP type", "space_group": "Pnma (62)", "r²SCAN lattice constants, Å": [5.54, 3.259, 6.265], "r²SCAN bulk modulus, GPa": 242, "supercell": "96 sites, at least 11.61 Å from their images", "formation energy, eV per atom": {"r²SCAN": -0.73, "PBEsol": -0.73, "RPBE": -0.66, "optB86b-vdW": -0.65}, "r²SCAN mean Bader charges, e": {"Ir": -1.32, "Si": 1.32}, "r²SCAN chemical potentials, in eV from the pure elements'": {"Ir-rich": {"Ir": 0.0, "Si": -1.46}, "Si-rich": {"Ir": -1.46, "Si": 0.0}}}, "sites": {"on the Ir site": {"solution energy, eV": {"against pure Ir": {"r²SCAN": -0.02, "PBEsol": -0.17, "RPBE": -0.07, "optB86b-vdW": -0.14}, "Ir-rich": {"r²SCAN": -0.02, "PBEsol": -0.17, "RPBE": -0.07, "optB86b-vdW": -0.14}, "Si-rich": {"r²SCAN": -1.48, "PBEsol": -1.62, "RPBE": -1.4, "optB86b-vdW": -1.44}}, "agreement": "r²SCAN, PBEsol, RPBE and optB86b-vdW put its value against pure Ir from -0.17 to -0.02 eV.", "in r²SCAN": {"guest's nearest atoms' distances, Å": {"Si": [2.44, 2.44, 2.47, 2.55, 2.58, 2.59], "Ir": [2.79, 2.8, 3.01, 3.02]}, "guest's Bader charge, e": -0.56, "guest's Bader volume, Å³": 16.0, "guest's moment, μB": 0.0, "relaxation volume, Å³": 0.9, "those distances in the perfect crystal, Å": {"Si": [2.4, 2.4, 2.44, 2.46, 2.56, 2.56], "Ir": [2.83, 2.83, 3.04, 3.04]}, "guest's distance from the site, Å": 0.03, "largest move of a host atom, Å": 0.06, "strain energy of the fixed cell, eV": 0.0, "atoms around the guest (x y z from it, Å)": "Si -1.02 1.66 1.46; Si -1.02 -1.67 1.46; Si -1.79 0.00 -1.70; Si 1.04 0.00 2.32; Si 1.78 1.66 -0.85; Si 1.78 -1.67 -0.85; Ir -2.72 -0.01 0.60; Ir 2.73 0.00 0.58; Ir -0.01 1.65 -2.52; Ir -0.01 -1.66 -2.52; Ir 0.01 3.30 0.04; Ir 0.01 -3.31 0.03"}}, "on the Si site": {"solution energy, eV": {"against pure Si": {"r²SCAN": 3.06, "PBEsol": 3.01, "RPBE": 2.84, "optB86b-vdW": 2.87}, "Ir-rich": {"r²SCAN": 1.6, "PBEsol": 1.55, "RPBE": 1.52, "optB86b-vdW": 1.57}, "Si-rich": {"r²SCAN": 3.06, "PBEsol": 3.01, "RPBE": 2.84, "optB86b-vdW": 2.87}}, "agreement": "r²SCAN, PBEsol, RPBE and optB86b-vdW put its value against pure Si from 2.84 to 3.06 eV, a spread of 7% of r²SCAN's value.", "in r²SCAN": {"guest's nearest atoms' distances, Å": {"Si": [2.56, 2.57, 3.25, 3.25], "Ir": [2.62, 2.63, 2.64, 2.69, 2.72, 2.73]}, "guest's Bader charge, e": -0.2, "guest's Bader volume, Å³": 15.5, "guest's moment, μB": 0.0, "relaxation volume, Å³": 4.2, "those distances in the perfect crystal, Å": {"Ir": [2.4, 2.4, 2.44, 2.46, 2.56, 2.56], "Si": [2.71, 2.71]}, "guest's distance from the site, Å": 0.07, "largest move of a host atom, Å": 0.28, "strain energy of the fixed cell, eV": 0.01, "atoms around the guest (x y z from it, Å)": "Si -1.92 -1.50 -0.78; Si -1.92 1.51 -0.78; Ir -1.03 1.85 1.55; Ir -1.03 -1.85 1.55; Ir 1.85 0.00 -1.88; Ir -0.95 0.00 -2.52; Ir 1.77 -1.85 0.92; Ir 1.78 1.85 0.92; Si 0.04 -3.25 -0.08; Si 0.04 3.25 -0.08; Si -2.62 0.00 2.27; Si 2.69 0.00 2.21"}}, "added, as an interstitial": {"solution energy, eV": {"r²SCAN": 1.83, "PBEsol": 1.8, "RPBE": 1.6, "optB86b-vdW": 1.6}, "agreement": "r²SCAN, PBEsol, RPBE and optB86b-vdW put it from 1.60 to 1.83 eV, a spread of 13% of r²SCAN's value.", "in r²SCAN": {"form": "The guest is on a site of Ir, 0.2 Å from its centre. An atom of Ir (2.8 Å from the guest) lies off the sites, 2.24 Å from an atom of Si.", "guest's nearest atoms' distances, Å": {"Si": [2.44, 2.52, 2.52, 2.71, 2.72, 2.93], "Ir": [2.78, 2.82, 2.88, 2.94, 2.94]}, "guest's Bader charge, e": -0.3, "guest's Bader volume, Å³": 15.9, "guest's moment, μB": 0.0, "relaxation volume, Å³": 20.3, "atoms around the guest (x y z from it, Å)": "Si 1.78 0.00 -1.67; Si -1.78 -1.63 -0.71; Si -1.78 1.63 -0.71; Si 1.00 -1.99 1.55; Si 1.00 1.99 1.55; Ir 1.00 0.00 2.59; Ir 2.75 0.00 0.62; Ir -2.78 0.00 0.76; Si -1.30 0.00 2.63; Ir -0.03 1.74 -2.37; Ir -0.04 -1.74 -2.37; Ir -0.10 3.44 0.16; Ir -0.10 -3.44 0.16", "strain energy of the fixed cell, eV": 0.23}}}, "compared": {"Ir-rich": {"lowest of these sites": {"r²SCAN": "Ir site", "PBEsol": "Ir site", "RPBE": "Ir site", "optB86b-vdW": "Ir site"}, "each route's highest saddle over the guest on its lowest site, eV": {"as an interstitial": {"r²SCAN": 3.39, "PBEsol": 3.28, "RPBE": 3.18, "optB86b-vdW": 3.31}, "by Ir vacancies": {"r²SCAN": 4.93, "PBEsol": 4.85, "RPBE": 4.39, "optB86b-vdW": 4.54}, "by Si vacancies": {"r²SCAN": 3.98, "PBEsol": 4.32, "RPBE": 3.77, "optB86b-vdW": 4.23}}, "lowest of these routes": {"r²SCAN": "as an interstitial", "PBEsol": "as an interstitial", "RPBE": "as an interstitial", "optB86b-vdW": "as an interstitial"}}, "Si-rich": {"lowest of these sites": {"r²SCAN": "Ir site", "PBEsol": "Ir site", "RPBE": "Ir site", "optB86b-vdW": "Ir site"}, "each route's highest saddle over the guest on its lowest site, eV": {"as an interstitial": {"r²SCAN": 4.86, "PBEsol": 4.74, "RPBE": 4.5, "optB86b-vdW": 4.6}, "by Ir vacancies": {"r²SCAN": 3.47, "PBEsol": 3.4, "RPBE": 3.07, "optB86b-vdW": 3.24}, "by Si vacancies": {"r²SCAN": 8.37, "PBEsol": 8.68, "RPBE": 7.75, "optB86b-vdW": 8.12}}, "lowest of these routes": {"r²SCAN": "by Ir vacancies", "PBEsol": "by Ir vacancies", "RPBE": "by Ir vacancies", "optB86b-vdW": "by Ir vacancies"}}}, "notes_on_the_results": {"doubts": ["The route by Ir vacancies has doubts, which its own record lists.", "The route by Si vacancies has doubts, which its own record lists."]}, "run_times": ["r²SCAN relaxation of the perfect supercell, in our DFT code (96 atoms): 40 s on 16 vCPUs (AMD EPYC).", "r²SCAN single points at the full cutoff, on the fine mesh with a search for lower electronic states, and on the coarse mesh, in our DFT code, 8 runs (96 to 97 atoms): 32 to 44 s each on one H100.", "single points in PBEsol, RPBE, optB86b-vdW, in our DFT code, 4 runs (96 to 97 atoms): 10 to 27 s each on one H100.", "relaxations of a reference crystal or molecule in each functional, in our DFT code, 8 runs (1 to 8 atoms): 6 to 105 s each on 8 vCPUs (AMD EPYC, Intel Xeon 6975P-C).", "a search for single sites' forms with the learned potential PET-OMat-S 1.0, which only proposes structures, 2 runs (96 atoms): 55 to 62 s each on 4 vCPUs (AMD EPYC).", "r²SCAN relaxations of one site, in our DFT code, 2 runs (96 atoms): 46 to 51 s each on 8 vCPUs (AMD EPYC 9755).", "a search for forms and paths with the learned potential PET-OMat-S 1.0, which only proposes structures, 2 runs (97 atoms): 510 to 1,043 s each on 8 vCPUs (AMD EPYC, Intel Xeon).", "a stretch of the search for the lowest path, which is many r²SCAN relaxations and elastic bands, in our DFT code (97 atoms): 227 s on one H100."]}